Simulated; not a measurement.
{"formula": "AgBiP2Se6", "space_group": "R-3", "property": "each d shell's own U and V, and the gap and moments with them", "method": {"name": "linear response for U and V in r²SCAN, starting from the crystal as relaxed in r²SCAN+rVV10", "program": "dft", "settings": {"element": "Ag"}, "run_in": "r²SCAN+U+V", "as_run": ["Linear response in the DFT code, in r²SCAN, gives this crystal no U. Ag has a full d shell, with every orbital at least 98% filled, and a full shell barely responds to a shift of its levels, so that a U from it would mean nothing."], "in_general": "U, the repulsion within a d shell, and V, that with the ligands' p shells, come from their occupations' response to shifted levels, self-consistently in r²SCAN, on the ground state's structure and magnetic order. A U belongs to its functional and orbitals, here the 2+ ions'. Gaps missed measured ones by 0.4 eV on average in chlorides, bromides and chalcogenides, and 1 in oxides. MnF₂'s is over 3 eV too narrow. The DFT code calculates the states, their responses and each U and V. Our own scripts take means, gaps and orbitals' shares from its outputs, and the middle of any V that it gives only as a range."}, "structure": {"cell": {"a": 6.665, "c": 40.044}, "sites": [["Ag", "6c", 0, 0, 0.0932], ["Bi", "6c", 0, 0, 0.4125], ["P", "6c", 0, 0, 0.2223], ["P", "6c", 0, 0, 0.2789], ["Se", "18f", 0.0009, 0.3746, 0.6274], ["Se", "18f", 0.0113, 0.6475, 0.8716]], "relaxed_in": "r²SCAN+rVV10", "starting_structure": "a measured one from the Crystallography Open Database"}, "values": {"mean_U_by_linear_response_in_r²SCAN_in_eV": null, "mean_V_to_the_ligands_by_linear_response_in_r²SCAN_in_eV": null, "band_gap_by_r²SCAN+U+V_in_eV": null, "band_gap_by_r²SCAN+U_with_its_own_U_and_no_V_in_eV": null, "largest_moment_of_an_atom_by_r²SCAN+U+V_in_μB": null}, "notes_on_the_results": {"notes": ["Linear response in the DFT code, in r²SCAN, gives this crystal no U. Ag has a full d shell, with every orbital at least 98% filled, and a full shell barely responds to a shift of its levels, so that a U from it would mean nothing."]}, "run_times": {"this_calculation": ["r²SCAN+U+V ground state (20 atoms, 4 k-points): 4 s on 32 vCPUs (Intel Xeon)."]}}